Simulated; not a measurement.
{"formula": "YPdZn", "space_group": "P-62m", "property": "Bader charges", "method": {"name": "r²SCAN, with Bader's analysis of the density", "program": "our DFT code", "known_error": "In our tests on over 100 crystals, our DFT code's and VASP's mean charges of an element differed by 0.01 e in the median, and by about 0.3 e at most, in perchlorates, where our DFT code's match a calculation with all the electrons."}, "notes": ["Sites are numbered by element in the order of the structure's list, and are given only where an element's atoms differ by 0.05 e or more.", "A Bader charge is not an oxidation state: in a salt it's usually smaller, and in an alloy it also counts how the atoms share the space.", "Our own script averages the atoms' charges, and gives any maximum of the density on a bond between two like atoms of a non-metal or metalloid to those atoms.", "Electrons between the atoms, as in an electride, count as an atom's unless the density has a maximum there.", "The remaining notes are on the crystal's structure and ground state.", "A real form can lie above another if it is made at high pressure or temperature. DFT can also misrank two forms, as r²SCAN puts rutile above anatase, and hcp Co above bcc."], "caution": "The crystal's structure or ground state is in some doubt; see the notes after the results.", "structure": {"cell": {"a": 7.256, "c": 3.849}, "sites": [["Y", "3f", 0.4056, 0, 0], ["Pd", "1a", 0, 0, 0], ["Pd", "2d", "1/3", "2/3", 0.5], ["Zn", "3g", 0.7509, 0, 0.5]], "relaxed_in": "r²SCAN", "starting_structure": "a calculated one from the Materials Project"}, "values": {"mean_charges_e": {"Y": 1.68, "Pd": -1.46, "Zn": -0.22}, "charges_of_unlike_sites_e": {"Pd1": -1.19, "Pd2": -1.59}, "mean_basin_volumes_Å3": {"Y": 15.6, "Pd": 24.9, "Zn": 18.1}}, "ground_state": {"method": "r²SCAN", "program": "our DFT code", "energy_above_hull_meV_per_atom": 13, "magnetic_order": "none"}, "notes_on_the_results": {"notes": ["The remaining notes are on the crystal's structure and ground state.", "The crystal lies 13 meV per atom above another structure of this formula, one from the Materials Project in space group Pnma."]}, "run_times": {"this_property": ["Our DFT code, r²SCAN single point with Bader charges (9 atoms, 637 k-points): 29 s on 4 vCPUs (AMD EPYC)."]}}